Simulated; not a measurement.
{"formula": "Sc6TeO12", "space_group": "R-3", "property": "point defect", "of": {"defect": "Te on Sc's site"}, "method": {"name": "HSE06 supercell at one k-point, with the atoms held where r²SCAN left them after a search in PBEsol, and corrected for its size", "program": "VASP 6.6.1, with our DFT code for the band gap and the permittivities, and pydefect 0.10.1 for the correction"}, "notes": ["Charges from +3 to +1 were calculated, in a supercell of 114 atoms whose images lie 11.1 Å apart. There, at one mean-value k-point, away from Γ, VASP relaxed eleven defect structures with PBEsol, and then, with r²SCAN, the best at each charge that the defect held. A relaxation stops, often at its first step in the second functional, once it is predicted to gain under 4 meV more in the first or 8 meV in the second, and that gain is counted. One that runs out of steps may have up to 50 meV left. The size correction (after Kumagai and Oba) uses a static permittivity of 17.1 to 18.2 by axis.", "VASP then ran HSE06 on three of the defect's structures and on the perfect cell, with the atoms held. Those are the states that were stable in r²SCAN or might become so, and the hybrid hasn't tested any other charge. The valence-band top is the perfect cell's highest level, moved by r²SCAN's step from its k-point to the true top, and the gap of 5.4 eV is HSE06's by our DFT code. These values leave out spin–orbit coupling, which hardly changes the ground state's gap.", "Only the nearest neighbours are listed, so longer bonds may be left out.", "The remaining notes are on the crystal's structure and ground state.", "The gap in r²SCAN is typically 20 to 30% too narrow, by our tests."], "caution": "Some of these results are doubtful; see the notes after them.", "values": {"host_band_gap_eV": 5.4, "stable_charges": null, "transition_levels": [{"charges": "+3/+1", "above_valence_band_eV": 2.08, "below_conduction_band_eV": 3.32}, {"charges": "+1/0", "above_valence_band_eV": null, "below_conduction_band_eV": null}]}, "structure": {"cell": {"a": 9.253, "c": 8.734}, "sites": [["Sc", "18f", 0.0342, 0.2491, 0.64], ["Te", "3a", 0, 0, 0], ["O", "18f", 0.0252, 0.2182, 0.3959], ["O", "18f", 0.0286, 0.1881, 0.8821]], "relaxed_in": "r²SCAN", "starting_structure": "a calculated one from the Materials Cloud three-dimensional crystals database, as copied in the data set Massive Atomic Diversity"}, "ground_state": {"method": "r²SCAN", "program": "our DFT code", "energy_above_hull_meV_per_atom": 0, "magnetic_order": "none"}, "notes_on_the_results": {"notes": ["The study in r²SCAN has these doubts. No charge more negative than +1 was calculated. The defect may rearrange again to take more carriers, so which of those are stable isn't known. The hybrid ran only on its structures, so a level beside a charge of 0 isn't settled here either.", "As the Fermi level rises through the gap, the defect's charge seems to go from +3 to +1, then 0. (+3/+1) lies 2.08 eV above the valence-band top and 3.32 eV below the conduction-band bottom. It takes more than one electron at once (negative U), and there the charge +2 lies 0.22 eV higher. (+1/0) isn't settled: at a charge of 0, its electron might trap itself in so polar a crystal, and no distortion that would trap it was calculated. It isn't known whether the defect can turn negative.", "Counting from the valence-band top, the study from r²SCAN's energies, in the same gap, has (+3/+1) at 2.11 eV; (+1/0) not settled. Not all of that study's levels are settled.", "At a charge of +3, it has 6 O at 1.88 to 2.04 Å, where Sc had 6 O at 2.04 to 2.22 Å. At a charge of +1, it has 5 O at 1.97 to 2.22 Å, where Sc had 6 O at 2.04 to 2.22 Å (of which 1 O is now 2.51 Å away).", "HSE06 often makes so wide a gap too narrow, by a few tenths of an eV or, in the widest, by over 2 eV, so levels may lie further from one edge or both than is given, and one just inside the true gap may be missed."], "on_the_method": {"known_error": "This sort of defect wasn't checked systematically, but donors' levels deeper than 0.1 eV were 0.3 eV from measured ones on average, and anion vacancies' 0.5 eV."}}, "run_times": {"this_property": ["Our DFT code, HSE06 single point with band energies (19 atoms, 3×3×3 k-mesh, bands at 5 k-points): 76 s on 16 vCPUs (AMD EPYC).", "Our DFT code, r²SCAN single point with band energies (19 atoms, 100 k-points, bands at 4 k-points): 11 s on 4 vCPUs (AMD EPYC).", "Our DFT code, r²SCAN DFPT Γ-point phonons, permittivity and Born charges with their ground state (19 atoms, 54 k-points, further k-points of its own for the field's response): 33 s on 16 vCPUs (AMD EPYC).", "pydefect, finite-size charge corrections, 17 runs: 2 to 4 s each on 4 vCPUs, summing to 41 s.", "Its runs, timed or not, include those on the perfect crystal, and the semilocal search for the defect's structures."]}}